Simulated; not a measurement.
{"formula": "Ni8Sn", "space_group": "I4/mmm", "property": "plasma frequency and Fermi velocity", "method": {"name": "r²SCAN", "program": "The DFT code and BoltzTraP2 26.3.1", "known_error": "In our tests on 28 metals, its plasma frequencies missed the measured ones by 13% in the median and were mostly too high, most of all in the magnets Fe and FeSn, at 1.7 and 2.6 times the measured."}, "notes": ["BoltzTraP2 interpolated the bands from 1170 irreducible k-points. The sums over the Fermi surface are at 300 K, without spin–orbit coupling. The plasma frequency is Drude's, unscreened. All electrons are taken to have one mean free path λ, which isn't calculated. Correlations that make electrons heavier are left out.", "These are the figures of the magnetic order that is given, and can change much with that order.", "The remaining notes are on the crystal's structure and ground state.", "r²SCAN can give a metal moments that are too large, or that the real one lacks, and can choose the wrong order."], "structure": {"cell": {"a": 7.576, "c": 3.593}, "sites": [["Ni", "8h", 0.3264, 0.3264, 0], ["Ni", "8i", 0.3412, 0, 0], ["Sn", "2a", 0, 0, 0]], "relaxed_in": "r²SCAN", "starting_structure": "a calculated one from the Alexandria database"}, "values": {"plasma_frequency_eV": 5.11, "rms_fermi_velocity_1e5_m_per_s": 3.39, "resistivity_times_mean_free_path_1e-16_ohm_m2": 8.11, "lowest_plasma_frequency_eV": 5.09, "highest_plasma_frequency_eV": 5.12, "resistivity_times_mean_free_path_along_best_axis_1e-16_ohm_m2": 7.66, "resistivity_times_mean_free_path_along_worst_axis_1e-16_ohm_m2": 8.36, "spin_polarisation_of_current_percent": 47}, "ground_state": {"method": "r²SCAN", "program": "dft", "energy_above_hull_meV_per_atom": 54, "magnetic_order": "ferromagnetic"}, "notes_on_the_results": {"notes": ["The plasma frequency is 5.12 eV in the ab plane and 5.09 along c, with a root mean square of 5.11.", "The resistivity times λ is 8.36 × 10⁻¹⁶ Ω m² in the ab plane and 7.66 along c, with a harmonic mean of 8.11.", "The mean plasma frequency is 4.38 eV for the majority spin and 2.62 eV for the minority spin, which add in squares. In these sums the two spins have 0.19 and 0.80 states per eV and atom, with root-mean-square velocities of 6.58 and 1.94 × 10⁵ m/s. With one relaxation time, the current's spin polarisation is 47%, in favour of the majority spin."]}, "run_times": {"this_property": ["r²SCAN single point with band energies, 9 runs (9 atoms, 1,029 k-points, spin-polarised): from 12 s (bands at 78 k-points) to 35 s (bands at 320 k-points) on 16 vCPUs (AMD EPYC), summing to 3.6 min.", "BoltzTraP2, band interpolation and Boltzmann transport, 4 runs (9 atoms, 18 bands): from 27 s (457 irreducible k-points) to 38 s (1,170 irreducible k-points) on 4 vCPUs (AMD EPYC), summing to 2.1 min.", "Together these used 66 vCPU-minutes."]}}